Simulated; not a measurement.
{"material": "amorphous Si₀.₈Sc₀.₂O₁.₉ on 4H-SiC", "family": "amorphous insulators on GaN and silicon carbide", "design": {"channel": "4H-SiC", "host": "Si", "guest": "Sc", "share": 0.2, "nitrogen": 0}, "what": "one periodic stack of amorphous Si₀.₈Sc₀.₂O₁.₉ and 4H-SiC(0001), with two interfaces", "formula": "Sc8C120H24O88Si152", "method": "Quenched from the melt with the learned potential PET-MAD, and partly relaxed in r²SCAN with the channel's inner planes held. The barriers use this stack's line-up, HSE06 edges for the channel, and dielectric-dependent PBE0 edges for the vibrating glass. The channel is two mirrored halves, whose backs are capped with hydrogen and face each other across a gap.", "check_against_measurements": {"summary": "Barriers for holes were compared with 18 photoemission values from three groups, mostly of simple oxides on GaN. A change of insulator within one group's values was 0.63 eV off, against 1.03 eV for predicting no change, but among the metal oxides alone it was hardly better than predicting no change. Barriers for electrons failed the same check (1.6 eV off, no better than no change), and oxynitrides, the interface's own dipole and the other properties are unchecked.", "properties": {"barrier for holes": {"bar": "missed, with an error in a change of 0.63 eV, where 0.5 was allowed and predicting no change gives 1.03", "least_change_taken_as_resolved": "0.65 eV"}}, "failed": {"barrier for electrons": "an error in a change of 1.63 eV, against a bar of 0.50 and 1.60 for predicting no change"}}, "known_limit": "Against 12 measured cases on GaN and SiC, ten of this method's conduction edges were within about 0.8 eV, as often high as low. MgO's was about 3 eV too low, and that of an oxide of Al and Ti 1.5 eV too high. So a change in the barrier for electrons between insulators was no better than predicting none.", "caveats": ["By our own rule, a cell is partly crystallised if its cations' strongest Bragg peak is over half a perfect crystal's. Glassy ones have 0.15 to 0.4 of it, and some lie between.", "The hybrid's gaps of these glasses can miss those of real films by about 2 eV either way. Silica's is 9.9 eV against a measured 8.9 (Afanas'ev and Stesmans, 2000), and MgO's barriers on GaN are 2.3 eV for holes and 0.1 for electrons, against a measured 1.2 and 2.8 (Supardan and colleagues, 2019)."], "against_photoemission": "This very pair wasn't compared. In the check's SiO₂ on 4H-SiC, the insulator's conduction edge over the channel's valence edge is 0.13 eV above one group's measured value, and the barrier for holes is 0.88 eV above one group's measured value. This design may miss by another amount.", "quench_ps": 13.8, "partly_crystallised": false, "strongest_bragg_peak_of_the_cations": 0.166, "barriers_ev": {"electrons": 2.492, "holes": 3.424}, "r2scan_gap_at_one_k_point_ev": 2.685, "largest_force_left_ev_angstrom": 0.044, "structure_from_learned_potential": {"lattice_angstrom": [[9.228, 5.328, 0.0], [-9.228, 5.328, 0.0], [0.0, 0.0, 47.655]], "sites_fractional": [["Si", 0.9959, 0.4972, 0.5753], ["Si", 0.1702, 0.8276, 0.5755], ["Si", 0.9957, 0.0008, 0.5753], ["Si", 0.1705, 0.3356, 0.5763], ["Si", 0.333, 0.6587, 0.5759], ["Si", 0.3317, 0.166, 0.5744], ["Si", 0.5027, 0.5001, 0.5732], ["Si", 0.6677, 0.8334, 0.5739], ["Si", 0.4946, 0.9935, 0.5767], ["Si", 0.666, 0.3364, 0.575], ["Si", 0.8341, 0.6668, 0.5726], ["Si", 0.8318, 0.1637, 0.5744], ["C", 0.1665, 0.6607, 0.5621], ["C", 0.3325, 0.9982, 0.5622], ["C", 0.1645, 0.1665, 0.5626], ["C", 0.3349, 0.4976, 0.5614], ["C", 0.4972, 0.8295, 0.5626], ["C", 0.4988, 0.3314, 0.5611], ["C", 0.6673, 0.6677, 0.5604], ["C", 0.832, 0.9992, 0.5601], ["C", 0.6629, 0.165, 0.5637], ["C", 0.833, 0.4987, 0.5606], ["C", 0.0039, 0.8351, 0.5631], ["C", 0.0005, 0.332, 0.5628], ["Si", 0.1666, 0.6654, 0.5224], ["Si", 0.3333, 0.9996, 0.5225], ["Si", 0.166, 0.1669, 0.5225], ["Si", 0.3334, 0.4996, 0.522], ["Si", 0.4991, 0.8326, 0.5226], ["Si", 0.4998, 0.3329, 0.5219], ["Si", 0.6666, 0.667, 0.5215], ["Si", 0.8332, 0.9999, 0.5215], ["Si", 0.6654, 0.1661, 0.5229], ["Si", 0.8333, 0.4995, 0.5217], ["Si", 0.0012, 0.8341, 0.5226], ["Si", 0.0004, 0.3332, 0.5226], ["C", 0.1667, 0.5, 0.5091], ["C", 0.3333, 0.8333, 0.5091], ["C", 0.1667, 1.0, 0.5091], ["C", 0.3333, 0.3333, 0.5091], ["C", 0.5, 0.6667, 0.5091], ["C", 0.5, 0.1667, 0.5091], ["C", 0.6667, 0.5, 0.5091], ["C", 0.8333, 0.8333, 0.5091], ["C", 0.6667, 1.0, 0.5091], ["C", 0.8333, 0.3333, 0.5091], ["C", 0.0, 0.6667, 0.5091], ["C", 0.0, 0.1667, 0.5091], ["Si", 0.1667, 0.5, 0.4694], ["Si", 0.3333, 0.8333, 0.4694], ["Si", 0.1667, 1.0, 0.4694], ["Si", 0.3333, 0.3333, 0.4694], ["Si", 0.5, 0.6667, 0.4694], ["Si", 0.5, 0.1667, 0.4694], ["Si", 0.6667, 0.5, 0.4694], ["Si", 0.8333, 0.8333, 0.4694], ["Si", 0.6667, 1.0, 0.4694], ["Si", 0.8333, 0.3333, 0.4694], ["Si", 0.0, 0.6667, 0.4694], ["Si", 0.0, 0.1667, 0.4694], ["C", 0.1667, 0.6667, 0.4561], ["C", 0.3333, 0.0, 0.4561], ["C", 0.1667, 0.1667, 0.4561], ["C", 0.3333, 0.5, 0.4561], ["C", 0.5, 0.8333, 0.4561], ["C", 0.5, 0.3333, 0.4561], ["C", 0.6667, 0.6667, 0.4561], ["C", 0.8333, 0.0, 0.4561], ["C", 0.6667, 0.1667, 0.4561], ["C", 0.8333, 0.5, 0.4561], ["C", 0.0, 0.8333, 0.4561], ["C", 0.0, 0.3333, 0.4561], ["Si", 0.1667, 0.6667, 0.4165], ["Si", 0.3333, 0.0, 0.4165], ["Si", 0.1667, 0.1667, 0.4165], ["Si", 0.3333, 0.5, 0.4165], ["Si", 0.5, 0.8333, 0.4165], ["Si", 0.5, 0.3333, 0.4165], ["Si", 0.6667, 0.6667, 0.4165], ["Si", 0.8333, 0.0, 0.4165], ["Si", 0.6667, 0.1667, 0.4165], ["Si", 0.8333, 0.5, 0.4165], ["Si", 0.0, 0.8333, 0.4165], ["Si", 0.0, 0.3333, 0.4165], ["C", 1.0, 0.5, 0.4035], ["C", 0.1667, 0.8333, 0.4035], ["C", 0.0, 0.0, 0.4035], ["C", 0.1667, 0.3333, 0.4035], ["C", 0.3333, 0.6667, 0.4035], ["C", 0.3333, 0.1667, 0.4035], ["C", 0.5, 0.5, 0.4035], ["C", 0.6667, 0.8333, 0.4035], ["C", 0.5, 1.0, 0.4035], ["C", 0.6667, 0.3333, 0.4035], ["C", 0.8333, 0.6667, 0.4035], ["C", 0.8333, 0.1667, 0.4035], ["Si", 1.0, 0.5, 0.3637], ["Si", 0.1667, 0.8333, 0.3637], ["Si", 0.0, 0.0, 0.3637], ["Si", 0.1667, 0.3333, 0.3637], ["Si", 0.3333, 0.6667, 0.3637], ["Si", 0.3333, 0.1667, 0.3637], ["Si", 0.5, 0.5, 0.3637], ["Si", 0.6667, 0.8333, 0.3637], ["Si", 0.5, 1.0, 0.3637], ["Si", 0.6667, 0.3333, 0.3637], ["Si", 0.8333, 0.6667, 0.3637], ["Si", 0.8333, 0.1667, 0.3637], ["C", 0.1667, 0.6667, 0.3505], ["C", 0.3333, 0.0, 0.3505], ["C", 0.1667, 0.1667, 0.3505], ["C", 0.3333, 0.5, 0.3505], ["C", 0.5, 0.8333, 0.3505], ["C", 0.5, 0.3333, 0.3505], ["C", 0.6667, 0.6667, 0.3505], ["C", 0.8333, 0.0, 0.3505], ["C", 0.6667, 0.1667, 0.3505], ["C", 0.8333, 0.5, 0.3505], ["C", 0.0, 0.8333, 0.3505], ["C", 0.0, 0.3333, 0.3505], ["H", 0.1667, 0.6667, 0.328], ["H", 0.3333, 0.0, 0.328], ["H", 0.1667, 0.1667, 0.328], ["H", 0.3333, 0.5, 0.328], ["H", 0.5, 0.8333, 0.328], ["H", 0.5, 0.3333, 0.328], ["H", 0.6667, 0.6667, 0.328], ["H", 0.8333, 0.0, 0.328], ["H", 0.6667, 0.1667, 0.328], ["H", 0.8333, 0.5, 0.328], ["H", 0.0, 0.8333, 0.328], ["H", 0.0, 0.3333, 0.328], ["Si", 0.9982, 0.5095, 0.9959], ["Si", 0.1683, 0.8392, 0.0019], ["Si", 0.0005, 0.9999, 0.0], ["Si", 0.1634, 0.3365, 0.9991], ["Si", 0.3349, 0.6703, 0.9997], ["Si", 0.3328, 0.1706, 0.9985], ["Si", 0.4985, 0.506, 0.999], ["Si", 0.665, 0.8363, 0.0007], ["Si", 0.5001, 0.0038, 0.0012], ["Si", 0.6638, 0.3333, 0.0004], ["Si", 0.8306, 0.6711, 0.0024], ["Si", 0.8276, 0.1709, 0.9987], ["C", 0.1665, 0.6688, 0.0118], ["C", 0.334, 0.0053, 0.0134], ["C", 0.1642, 0.1682, 0.0125], ["C", 0.3311, 0.5018, 0.0129], ["C", 0.499, 0.8362, 0.0138], ["C", 0.4985, 0.3383, 0.012], ["C", 0.6638, 0.6693, 0.014], ["C", 0.8344, 0.0043, 0.0114], ["C", 0.6657, 0.1691, 0.0148], ["C", 0.8322, 0.5027, 0.0123], ["C", 0.9997, 0.8367, 0.0149], ["C", 0.9965, 0.3395, 0.0108], ["Si", 0.1663, 0.666, 0.0523], ["Si", 0.3337, 0.0014, 0.0529], ["Si", 0.1662, 0.1667, 0.0524], ["Si", 0.333, 0.5001, 0.0525], ["Si", 0.4997, 0.8336, 0.0531], ["Si", 0.4995, 0.3343, 0.0523], ["Si", 0.6656, 0.6666, 0.0532], ["Si", 0.8338, 0.0011, 0.0523], ["Si", 0.6668, 0.1671, 0.0533], ["Si", 0.8337, 0.4999, 0.0524], ["Si", 0.0001, 0.8345, 0.0537], ["Si", 0.9991, 0.3351, 0.0517], ["C", 0.1667, 0.5, 0.0659], ["C", 0.3333, 0.8333, 0.0659], ["C", 0.1667, 1.0, 0.0659], ["C", 0.3333, 0.3333, 0.0659], ["C", 0.5, 0.6667, 0.0659], ["C", 0.5, 0.1667, 0.0659], ["C", 0.6667, 0.5, 0.0659], ["C", 0.8333, 0.8333, 0.0659], ["C", 0.6667, 1.0, 0.0659], ["C", 0.8333, 0.3333, 0.0659], ["C", 0.0, 0.6667, 0.0659], ["C", 0.0, 0.1667, 0.0659], ["Si", 0.1667, 0.5, 0.1057], ["Si", 0.3333, 0.8333, 0.1057], ["Si", 0.1667, 1.0, 0.1057], ["Si", 0.3333, 0.3333, 0.1057], ["Si", 0.5, 0.6667, 0.1057], ["Si", 0.5, 0.1667, 0.1057], ["Si", 0.6667, 0.5, 0.1057], ["Si", 0.8333, 0.8333, 0.1057], ["Si", 0.6667, 1.0, 0.1057], ["Si", 0.8333, 0.3333, 0.1057], ["Si", 0.0, 0.6667, 0.1057], ["Si", 0.0, 0.1667, 0.1057], ["C", 0.1667, 0.6667, 0.1189], ["C", 0.3333, 0.0, 0.1189], ["C", 0.1667, 0.1667, 0.1189], ["C", 0.3333, 0.5, 0.1189], ["C", 0.5, 0.8333, 0.1189], ["C", 0.5, 0.3333, 0.1189], ["C", 0.6667, 0.6667, 0.1189], ["C", 0.8333, 0.0, 0.1189], ["C", 0.6667, 0.1667, 0.1189], ["C", 0.8333, 0.5, 0.1189], ["C", 0.0, 0.8333, 0.1189], ["C", 0.0, 0.3333, 0.1189], ["Si", 0.1667, 0.6667, 0.1585], ["Si", 0.3333, 0.0, 0.1585], ["Si", 0.1667, 0.1667, 0.1585], ["Si", 0.3333, 0.5, 0.1585], ["Si", 0.5, 0.8333, 0.1585], ["Si", 0.5, 0.3333, 0.1585], ["Si", 0.6667, 0.6667, 0.1585], ["Si", 0.8333, 0.0, 0.1585], ["Si", 0.6667, 0.1667, 0.1585], ["Si", 0.8333, 0.5, 0.1585], ["Si", 0.0, 0.8333, 0.1585], ["Si", 0.0, 0.3333, 0.1585], ["C", 1.0, 0.5, 0.1716], ["C", 0.1667, 0.8333, 0.1716], ["C", 0.0, 0.0, 0.1716], ["C", 0.1667, 0.3333, 0.1716], ["C", 0.3333, 0.6667, 0.1716], ["C", 0.3333, 0.1667, 0.1716], ["C", 0.5, 0.5, 0.1716], ["C", 0.6667, 0.8333, 0.1716], ["C", 0.5, 1.0, 0.1716], ["C", 0.6667, 0.3333, 0.1716], ["C", 0.8333, 0.6667, 0.1716], ["C", 0.8333, 0.1667, 0.1716], ["Si", 1.0, 0.5, 0.2113], ["Si", 0.1667, 0.8333, 0.2113], ["Si", 0.0, 0.0, 0.2113], ["Si", 0.1667, 0.3333, 0.2113], ["Si", 0.3333, 0.6667, 0.2113], ["Si", 0.3333, 0.1667, 0.2113], ["Si", 0.5, 0.5, 0.2113], ["Si", 0.6667, 0.8333, 0.2113], ["Si", 0.5, 1.0, 0.2113], ["Si", 0.6667, 0.3333, 0.2113], ["Si", 0.8333, 0.6667, 0.2113], ["Si", 0.8333, 0.1667, 0.2113], ["C", 0.1667, 0.6667, 0.2246], ["C", 0.3333, 0.0, 0.2246], ["C", 0.1667, 0.1667, 0.2246], ["C", 0.3333, 0.5, 0.2246], ["C", 0.5, 0.8333, 0.2246], ["C", 0.5, 0.3333, 0.2246], ["C", 0.6667, 0.6667, 0.2246], ["C", 0.8333, 0.0, 0.2246], ["C", 0.6667, 0.1667, 0.2246], ["C", 0.8333, 0.5, 0.2246], ["C", 0.0, 0.8333, 0.2246], ["C", 0.0, 0.3333, 0.2246], ["H", 0.1667, 0.6667, 0.247], ["H", 0.3333, 0.0, 0.247], ["H", 0.1667, 0.1667, 0.247], ["H", 0.3333, 0.5, 0.247], ["H", 0.5, 0.8333, 0.247], ["H", 0.5, 0.3333, 0.247], ["H", 0.6667, 0.6667, 0.247], ["H", 0.8333, 0.0, 0.247], ["H", 0.6667, 0.1667, 0.247], ["H", 0.8333, 0.5, 0.247], ["H", 0.0, 0.8333, 0.247], ["H", 0.0, 0.3333, 0.247], ["O", 0.8007, 0.3693, 0.8113], ["Si", 0.9875, 0.4896, 0.6432], ["O", 0.6435, 0.4677, 0.7915], ["O", 0.7496, 0.5137, 0.8531], ["O", 0.7827, 0.1498, 0.6976], ["O", 0.1422, 0.9285, 0.843], ["O", 0.1848, 0.4453, 0.8145], ["Si", 0.7168, 0.3659, 0.7819], ["Si", 0.9752, 0.577, 0.9287], ["O", 0.3601, 0.6771, 0.9653], ["Si", 0.6617, 0.0698, 0.7831], ["O", 0.5036, 0.5374, 0.9646], ["Si", 0.8673, 0.4972, 0.8343], ["O", 0.7906, 0.0012, 0.6544], ["Si", 0.8207, 0.999, 0.6217], ["O", 0.8553, 0.3465, 0.6573], ["Si", 0.1101, 0.5539, 0.8749], ["O", 0.8215, 0.4643, 0.9161], ["Si", 0.1872, 0.4973, 0.7826], ["Si", 0.7115, 0.7182, 0.712], ["Si", 0.2459, 0.8573, 0.8399], ["O", 0.3692, 0.3753, 0.7979], ["O", 0.3339, 0.6374, 0.6104], ["Si", 0.6269, 0.7911, 0.8928], ["O", 0.7081, 0.5677, 0.6523], ["Si", 0.8321, 0.0946, 0.8823], ["O", 0.4709, 0.9677, 0.6109], ["O", 0.9877, 0.0766, 0.6934], ["O", 0.7331, 0.8768, 0.705], ["O", 0.1023, 0.1722, 0.8063], ["O", 0.2517, 0.2853, 0.8503], ["O", 0.6581, 0.3104, 0.9666], ["Sc", 0.277, 0.8759, 0.6924], ["O", 0.5468, 0.8228, 0.8677], ["O", 0.4706, 0.7895, 0.82], ["O", 0.9544, 0.6445, 0.8156], ["Sc", 0.1379, 0.5045, 0.7238], ["O", 0.5602, 0.9055, 0.7694], ["Si", 0.0796, 0.7027, 0.791], ["O", 0.9987, 0.5351, 0.9614], ["O", 0.3285, 0.1717, 0.6083], ["O", 0.0114, 0.7561, 0.7669], ["O", 0.8993, 0.2409, 0.9], ["O", 0.1673, 0.4393, 0.8737], ["O", 0.9807, 0.1288, 0.8626], ["O", 0.4254, 0.0796, 0.7005], ["O", 0.8078, 0.7752, 0.8326], ["O", 0.6865, 0.8518, 0.6081], ["Si", 0.4876, 0.7583, 0.7882], ["Si", 0.6473, 0.1634, 0.9527], ["Sc", 0.8169, 0.7371, 0.7834], ["O", 0.7599, 0.7049, 0.7431], ["O", 0.5556, 0.6111, 0.6994], ["O", 0.4159, 0.9659, 0.8467], ["Si", 0.4941, 0.2421, 0.6895], ["O", 0.5255, 0.5076, 0.6075], ["Sc", 0.1752, 0.1874, 0.9437], ["O", 0.3766, 0.4838, 0.6549], ["O", 0.6678, 0.3679, 0.609], ["O", 0.8328, 0.6779, 0.697], ["O", 0.6497, 0.8226, 0.9665], ["O", 0.1917, 0.7048, 0.8574], ["O", 0.9207, 0.9411, 0.7881], ["O", 0.9956, 0.7439, 0.9253], ["O", 0.1933, 0.3582, 0.6104], ["Si", 0.5564, 0.9396, 0.8429], ["O", 0.6674, 0.3263, 0.6956], ["O", 0.1539, 0.6975, 0.7198], ["Si", 0.6993, 0.6364, 0.8519], ["O", 0.8164, 0.6525, 0.6064], ["O", 0.2292, 0.8148, 0.8057], ["O", 0.9696, 0.0066, 0.6092], ["O", 0.5215, 0.7137, 0.9194], ["Sc", 0.9958, 0.1377, 0.7696], ["O", 0.1373, 0.4946, 0.6505], ["Si", 0.5067, 0.6847, 0.9526], ["O", 0.1891, 0.8086, 0.609], ["Si", 0.3193, 0.145, 0.6415], ["O", 0.7783, 0.9428, 0.8989], ["O", 0.9503, 0.4611, 0.8586], ["O", 0.6969, 0.0892, 0.8649], ["Si", 0.8188, 0.027, 0.6877], ["O", 0.1582, 0.3297, 0.9653], ["O", 0.6122, 0.1922, 0.7764], ["Sc", 0.9354, 0.6253, 0.7308], ["O", 0.0996, 0.5857, 0.9075], ["O", 0.1226, 0.9241, 0.6969], ["O", 0.9415, 0.8589, 0.6565], ["O", 0.1512, 0.8427, 0.968], ["O", 0.4185, 0.3352, 0.6998], ["O", 0.6215, 0.1578, 0.92], ["Si", 0.1413, 0.2757, 0.8755], ["O", 0.1285, 0.3677, 0.7597], ["Si", 0.0637, 0.9985, 0.6761], ["Si", 0.9994, 0.8181, 0.9549], ["O", 0.821, 0.1375, 0.7694], ["O", 0.3334, 0.7887, 0.6583], ["O", 0.1774, 0.134, 0.6563], ["O", 0.7964, 0.1658, 0.9647], ["O", 0.1791, 0.2272, 0.904], ["O", 0.938, 0.4344, 0.7091], ["O", 0.9829, 0.6302, 0.6563], ["O", 0.3247, 0.1732, 0.9647], ["Si", 0.8713, 0.6874, 0.6632], ["O", 0.6773, 0.6766, 0.883], ["O", 0.0087, 0.9781, 0.9631], ["O", 0.5426, 0.5467, 0.8362], ["O", 0.3418, 0.6323, 0.7727], ["O", 0.5123, 0.0187, 0.9671], ["O", 0.4743, 0.2542, 0.6551], ["Si", 0.4037, 0.4729, 0.6891], ["O", 0.9787, 0.4905, 0.6092], ["O", 0.8463, 0.6969, 0.9685], ["O", 0.581, 0.6669, 0.7874], ["O", 0.2924, 0.9853, 0.6484], ["O", 0.8254, 0.143, 0.6084], ["O", 0.6626, 0.0431, 0.8163], ["Sc", 0.9976, 0.9781, 0.8308], ["Si", 0.5279, 0.5098, 0.8034], ["Si", 0.3272, 0.8731, 0.6314], ["O", 0.081, 0.5631, 0.7781], ["Si", 0.8086, 0.3108, 0.6904], ["O", 0.8112, 0.4591, 0.756], ["Si", 0.2305, 0.3208, 0.8187], ["Si", 0.2679, 0.4968, 0.6326], ["O", 0.2711, 0.4731, 0.7041], ["Si", 0.6708, 0.5149, 0.6203], ["Sc", 0.7498, 0.2957, 0.8928]]}, "structure_after_r2scan": {"lattice_angstrom": [[9.228, 5.328, 0.0], [-9.228, 5.328, 0.0], [0.0, 0.0, 47.655]], "sites_fractional": [["Si", 0.9964, 0.4963, 0.5753], ["Si", 0.1706, 0.827, 0.5756], ["Si", 0.9965, 1.0, 0.5753], ["Si", 0.171, 0.3348, 0.5763], ["Si", 0.3336, 0.6581, 0.5759], ["Si", 0.3318, 0.1645, 0.5745], ["Si", 0.5033, 0.4994, 0.5735], ["Si", 0.668, 0.8327, 0.574], ["Si", 0.4952, 0.9932, 0.5766], ["Si", 0.6663, 0.3354, 0.5751], ["Si", 0.8346, 0.6663, 0.5729], ["Si", 0.8324, 0.1634, 0.5746], ["C", 0.1667, 0.6602, 0.5623], ["C", 0.3328, 0.9976, 0.5623], ["C", 0.1652, 0.1658, 0.5627], ["C", 0.3355, 0.4971, 0.5615], ["C", 0.4978, 0.829, 0.5627], ["C", 0.4987, 0.3303, 0.5613], ["C", 0.6678, 0.6672, 0.5606], ["C", 0.8325, 0.9988, 0.5603], ["C", 0.6638, 0.1646, 0.5639], ["C", 0.8337, 0.4983, 0.5609], ["C", 0.0042, 0.8343, 0.5633], ["C", 0.0009, 0.3315, 0.563], ["Si", 0.1667, 0.6652, 0.5225], ["Si", 0.3333, 0.9994, 0.5225], ["Si", 0.166, 0.1667, 0.5226], ["Si", 0.3336, 0.4995, 0.5221], ["Si", 0.4992, 0.8323, 0.5226], ["Si", 0.4997, 0.3326, 0.522], ["Si", 0.6666, 0.667, 0.5216], ["Si", 0.8333, 0.9998, 0.5216], ["Si", 0.6655, 0.1661, 0.5229], ["Si", 0.8334, 0.4993, 0.5219], ["Si", 0.0013, 0.8339, 0.5226], ["Si", 0.0005, 0.333, 0.5227], ["C", 0.1667, 0.5, 0.5091], ["C", 0.3333, 0.8333, 0.5091], ["C", 0.1667, 1.0, 0.5091], ["C", 0.3333, 0.3333, 0.5091], ["C", 0.5, 0.6667, 0.5091], ["C", 0.5, 0.1667, 0.5091], ["C", 0.6667, 0.5, 0.5091], ["C", 0.8333, 0.8333, 0.5091], ["C", 0.6667, 1.0, 0.5091], ["C", 0.8333, 0.3333, 0.5091], ["C", 0.0, 0.6667, 0.5091], ["C", 0.0, 0.1667, 0.5091], ["Si", 0.1667, 0.5, 0.4694], ["Si", 0.3333, 0.8333, 0.4694], ["Si", 0.1667, 1.0, 0.4694], ["Si", 0.3333, 0.3333, 0.4694], ["Si", 0.5, 0.6667, 0.4694], ["Si", 0.5, 0.1667, 0.4694], ["Si", 0.6667, 0.5, 0.4694], ["Si", 0.8333, 0.8333, 0.4694], ["Si", 0.6667, 1.0, 0.4694], ["Si", 0.8333, 0.3333, 0.4694], ["Si", 0.0, 0.6667, 0.4694], ["Si", 0.0, 0.1667, 0.4694], ["C", 0.1667, 0.6667, 0.4561], ["C", 0.3333, 0.0, 0.4561], ["C", 0.1667, 0.1667, 0.4561], ["C", 0.3333, 0.5, 0.4561], ["C", 0.5, 0.8333, 0.4561], ["C", 0.5, 0.3333, 0.4561], ["C", 0.6667, 0.6667, 0.4561], ["C", 0.8333, 0.0, 0.4561], ["C", 0.6667, 0.1667, 0.4561], ["C", 0.8333, 0.5, 0.4561], ["C", 0.0, 0.8333, 0.4561], ["C", 0.0, 0.3333, 0.4561], ["Si", 0.1667, 0.6667, 0.4165], ["Si", 0.3333, 0.0, 0.4165], ["Si", 0.1667, 0.1667, 0.4165], ["Si", 0.3333, 0.5, 0.4165], ["Si", 0.5, 0.8333, 0.4165], ["Si", 0.5, 0.3333, 0.4165], ["Si", 0.6667, 0.6667, 0.4165], ["Si", 0.8333, 0.0, 0.4165], ["Si", 0.6667, 0.1667, 0.4165], ["Si", 0.8333, 0.5, 0.4165], ["Si", 0.0, 0.8333, 0.4165], ["Si", 0.0, 0.3333, 0.4165], ["C", 1.0, 0.5, 0.4035], ["C", 0.1667, 0.8333, 0.4035], ["C", 0.0, 0.0, 0.4035], ["C", 0.1667, 0.3333, 0.4035], ["C", 0.3333, 0.6667, 0.4035], ["C", 0.3333, 0.1667, 0.4035], ["C", 0.5, 0.5, 0.4035], ["C", 0.6667, 0.8333, 0.4035], ["C", 0.5, 1.0, 0.4035], ["C", 0.6667, 0.3333, 0.4035], ["C", 0.8333, 0.6667, 0.4035], ["C", 0.8333, 0.1667, 0.4035], ["Si", 1.0, 0.5, 0.3637], ["Si", 0.1667, 0.8333, 0.3637], ["Si", 0.0, 0.0, 0.3637], ["Si", 0.1667, 0.3333, 0.3637], ["Si", 0.3333, 0.6667, 0.3637], ["Si", 0.3333, 0.1667, 0.3637], ["Si", 0.5, 0.5, 0.3637], ["Si", 0.6667, 0.8333, 0.3637], ["Si", 0.5, 1.0, 0.3637], ["Si", 0.6667, 0.3333, 0.3637], ["Si", 0.8333, 0.6667, 0.3637], ["Si", 0.8333, 0.1667, 0.3637], ["C", 0.1667, 0.6667, 0.3505], ["C", 0.3333, 0.0, 0.3505], ["C", 0.1667, 0.1667, 0.3505], ["C", 0.3333, 0.5, 0.3505], ["C", 0.5, 0.8333, 0.3505], ["C", 0.5, 0.3333, 0.3505], ["C", 0.6667, 0.6667, 0.3505], ["C", 0.8333, 0.0, 0.3505], ["C", 0.6667, 0.1667, 0.3505], ["C", 0.8333, 0.5, 0.3505], ["C", 0.0, 0.8333, 0.3505], ["C", 0.0, 0.3333, 0.3505], ["H", 0.1667, 0.6667, 0.328], ["H", 0.3333, 0.0, 0.328], ["H", 0.1667, 0.1667, 0.328], ["H", 0.3333, 0.5, 0.328], ["H", 0.5, 0.8333, 0.328], ["H", 0.5, 0.3333, 0.328], ["H", 0.6667, 0.6667, 0.328], ["H", 0.8333, 0.0, 0.328], ["H", 0.6667, 0.1667, 0.328], ["H", 0.8333, 0.5, 0.328], ["H", 0.0, 0.8333, 0.328], ["H", 0.0, 0.3333, 0.328], ["Si", 0.9992, 0.5078, 0.9963], ["Si", 0.1687, 0.8376, 0.0021], ["Si", 0.0008, 0.9984, 0.0003], ["Si", 0.1639, 0.3349, 0.9993], ["Si", 0.3358, 0.6692, 0.9998], ["Si", 0.3337, 0.1694, 0.999], ["Si", 0.4991, 0.5047, 0.9994], ["Si", 0.6654, 0.8351, 0.0009], ["Si", 0.5002, 0.0024, 0.0015], ["Si", 0.6644, 0.3322, 0.0004], ["Si", 0.831, 0.6697, 0.0024], ["Si", 0.8283, 0.1695, 0.999], ["C", 0.1674, 0.6679, 0.0119], ["C", 0.3343, 0.0038, 0.0135], ["C", 0.1648, 0.167, 0.0127], ["C", 0.3313, 0.5004, 0.013], ["C", 0.4996, 0.8354, 0.014], ["C", 0.4996, 0.3374, 0.0122], ["C", 0.6648, 0.6684, 0.0141], ["C", 0.8349, 0.0032, 0.0115], ["C", 0.6661, 0.1682, 0.0148], ["C", 0.8326, 0.5016, 0.0122], ["C", 0.0, 0.8353, 0.0149], ["C", 0.9972, 0.3382, 0.0109], ["Si", 0.1666, 0.6659, 0.0523], ["Si", 0.3337, 0.001, 0.053], ["Si", 0.1661, 0.1663, 0.0525], ["Si", 0.3329, 0.4998, 0.0525], ["Si", 0.4997, 0.8335, 0.0531], ["Si", 0.4997, 0.3342, 0.0523], ["Si", 0.6657, 0.6664, 0.0532], ["Si", 0.8339, 0.0008, 0.0523], ["Si", 0.6668, 0.1669, 0.0533], ["Si", 0.8335, 0.4996, 0.0524], ["Si", 0.0001, 0.8342, 0.0537], ["Si", 0.9991, 0.3348, 0.0517], ["C", 0.1667, 0.5, 0.0659], ["C", 0.3333, 0.8333, 0.0659], ["C", 0.1667, 1.0, 0.0659], ["C", 0.3333, 0.3333, 0.0659], ["C", 0.5, 0.6667, 0.0659], ["C", 0.5, 0.1667, 0.0659], ["C", 0.6667, 0.5, 0.0659], ["C", 0.8333, 0.8333, 0.0659], ["C", 0.6667, 1.0, 0.0659], ["C", 0.8333, 0.3333, 0.0659], ["C", 0.0, 0.6667, 0.0659], ["C", 0.0, 0.1667, 0.0659], ["Si", 0.1667, 0.5, 0.1057], ["Si", 0.3333, 0.8333, 0.1057], ["Si", 0.1667, 1.0, 0.1057], ["Si", 0.3333, 0.3333, 0.1057], ["Si", 0.5, 0.6667, 0.1057], ["Si", 0.5, 0.1667, 0.1057], ["Si", 0.6667, 0.5, 0.1057], ["Si", 0.8333, 0.8333, 0.1057], ["Si", 0.6667, 1.0, 0.1057], ["Si", 0.8333, 0.3333, 0.1057], ["Si", 0.0, 0.6667, 0.1057], ["Si", 0.0, 0.1667, 0.1057], ["C", 0.1667, 0.6667, 0.1189], ["C", 0.3333, 0.0, 0.1189], ["C", 0.1667, 0.1667, 0.1189], ["C", 0.3333, 0.5, 0.1189], ["C", 0.5, 0.8333, 0.1189], ["C", 0.5, 0.3333, 0.1189], ["C", 0.6667, 0.6667, 0.1189], ["C", 0.8333, 0.0, 0.1189], ["C", 0.6667, 0.1667, 0.1189], ["C", 0.8333, 0.5, 0.1189], ["C", 0.0, 0.8333, 0.1189], ["C", 0.0, 0.3333, 0.1189], ["Si", 0.1667, 0.6667, 0.1585], ["Si", 0.3333, 0.0, 0.1585], ["Si", 0.1667, 0.1667, 0.1585], ["Si", 0.3333, 0.5, 0.1585], ["Si", 0.5, 0.8333, 0.1585], ["Si", 0.5, 0.3333, 0.1585], ["Si", 0.6667, 0.6667, 0.1585], ["Si", 0.8333, 0.0, 0.1585], ["Si", 0.6667, 0.1667, 0.1585], ["Si", 0.8333, 0.5, 0.1585], ["Si", 0.0, 0.8333, 0.1585], ["Si", 0.0, 0.3333, 0.1585], ["C", 1.0, 0.5, 0.1716], ["C", 0.1667, 0.8333, 0.1716], ["C", 0.0, 0.0, 0.1716], ["C", 0.1667, 0.3333, 0.1716], ["C", 0.3333, 0.6667, 0.1716], ["C", 0.3333, 0.1667, 0.1716], ["C", 0.5, 0.5, 0.1716], ["C", 0.6667, 0.8333, 0.1716], ["C", 0.5, 1.0, 0.1716], ["C", 0.6667, 0.3333, 0.1716], ["C", 0.8333, 0.6667, 0.1716], ["C", 0.8333, 0.1667, 0.1716], ["Si", 1.0, 0.5, 0.2113], ["Si", 0.1667, 0.8333, 0.2113], ["Si", 0.0, 0.0, 0.2113], ["Si", 0.1667, 0.3333, 0.2113], ["Si", 0.3333, 0.6667, 0.2113], ["Si", 0.3333, 0.1667, 0.2113], ["Si", 0.5, 0.5, 0.2113], ["Si", 0.6667, 0.8333, 0.2113], ["Si", 0.5, 1.0, 0.2113], ["Si", 0.6667, 0.3333, 0.2113], ["Si", 0.8333, 0.6667, 0.2113], ["Si", 0.8333, 0.1667, 0.2113], ["C", 0.1667, 0.6667, 0.2246], ["C", 0.3333, 0.0, 0.2246], ["C", 0.1667, 0.1667, 0.2246], ["C", 0.3333, 0.5, 0.2246], ["C", 0.5, 0.8333, 0.2246], ["C", 0.5, 0.3333, 0.2246], ["C", 0.6667, 0.6667, 0.2246], ["C", 0.8333, 0.0, 0.2246], ["C", 0.6667, 0.1667, 0.2246], ["C", 0.8333, 0.5, 0.2246], ["C", 0.0, 0.8333, 0.2246], ["C", 0.0, 0.3333, 0.2246], ["H", 0.1667, 0.6667, 0.247], ["H", 0.3333, 0.0, 0.247], ["H", 0.1667, 0.1667, 0.247], ["H", 0.3333, 0.5, 0.247], ["H", 0.5, 0.8333, 0.247], ["H", 0.5, 0.3333, 0.247], ["H", 0.6667, 0.6667, 0.247], ["H", 0.8333, 0.0, 0.247], ["H", 0.6667, 0.1667, 0.247], ["H", 0.8333, 0.5, 0.247], ["H", 0.0, 0.8333, 0.247], ["H", 0.0, 0.3333, 0.247], ["O", 0.8101, 0.3673, 0.8117], ["Si", 0.9902, 0.4858, 0.6432], ["O", 0.6525, 0.4647, 0.7922], ["O", 0.7605, 0.5129, 0.8534], ["O", 0.7849, 0.1453, 0.698], ["O", 0.1512, 0.9255, 0.8436], ["O", 0.1925, 0.4429, 0.8147], ["Si", 0.7264, 0.3637, 0.7822], ["Si", 0.9803, 0.5747, 0.929], ["O", 0.3621, 0.6757, 0.9655], ["Si", 0.6707, 0.0671, 0.7838], ["O", 0.5041, 0.5349, 0.965], ["Si", 0.8771, 0.4951, 0.8346], ["O", 0.7966, 0.9984, 0.6545], ["Si", 0.8221, 0.9978, 0.6216], ["O", 0.8596, 0.3417, 0.6575], ["Si", 0.118, 0.5509, 0.8755], ["O", 0.8282, 0.4598, 0.9161], ["Si", 0.1952, 0.4945, 0.7827], ["Si", 0.7153, 0.7153, 0.7122], ["Si", 0.2544, 0.8537, 0.8403], ["O", 0.3772, 0.3722, 0.7984], ["O", 0.335, 0.6365, 0.6106], ["Si", 0.6342, 0.7866, 0.8934], ["O", 0.7103, 0.5629, 0.6526], ["Si", 0.84, 0.09, 0.8828], ["O", 0.4721, 0.9685, 0.611], ["O", 0.9894, 0.0703, 0.6942], ["O", 0.7342, 0.8732, 0.7053], ["O", 0.1103, 0.1689, 0.8067], ["O", 0.2599, 0.2836, 0.8506], ["O", 0.6581, 0.3072, 0.9666], ["Sc", 0.2819, 0.874, 0.6921], ["O", 0.5555, 0.8179, 0.868], ["O", 0.479, 0.7862, 0.8205], ["O", 0.9653, 0.6424, 0.8161], ["Sc", 0.1419, 0.5, 0.7238], ["O", 0.5693, 0.9028, 0.7701], ["Si", 0.0883, 0.7009, 0.7912], ["O", 0.0014, 0.5331, 0.9617], ["O", 0.3273, 0.1667, 0.6086], ["O", 0.0184, 0.7529, 0.7672], ["O", 0.9062, 0.236, 0.9006], ["O", 0.1749, 0.4359, 0.8747], ["O", 0.9885, 0.1242, 0.8632], ["O", 0.4296, 0.0775, 0.7007], ["O", 0.8162, 0.7721, 0.833], ["O", 0.6865, 0.8512, 0.6083], ["Si", 0.4961, 0.7551, 0.7888], ["Si", 0.6487, 0.1606, 0.9531], ["Sc", 0.8242, 0.7343, 0.7835], ["O", 0.764, 0.7037, 0.7434], ["O", 0.559, 0.6083, 0.6997], ["O", 0.4241, 0.962, 0.8476], ["Si", 0.4981, 0.2393, 0.6893], ["O", 0.5272, 0.5073, 0.6079], ["Sc", 0.1786, 0.1847, 0.9441], ["O", 0.3785, 0.482, 0.6551], ["O", 0.669, 0.3668, 0.6092], ["O", 0.8358, 0.6748, 0.6973], ["O", 0.6501, 0.8203, 0.9667], ["O", 0.2006, 0.7014, 0.8578], ["O", 0.9303, 0.9382, 0.7885], ["O", 0.9981, 0.7404, 0.9255], ["O", 0.1947, 0.3566, 0.6106], ["Si", 0.5645, 0.936, 0.8436], ["O", 0.6713, 0.323, 0.6957], ["O", 0.157, 0.6925, 0.7198], ["Si", 0.7082, 0.6337, 0.8523], ["O", 0.8174, 0.652, 0.6069], ["O", 0.2379, 0.8124, 0.8061], ["O", 0.9707, 0.0048, 0.6094], ["O", 0.5263, 0.7079, 0.9196], ["Sc", 0.0054, 0.1329, 0.7698], ["O", 0.1405, 0.4925, 0.6509], ["Si", 0.5082, 0.682, 0.9529], ["O", 0.1905, 0.8093, 0.6093], ["Si", 0.3202, 0.1411, 0.6416], ["O", 0.785, 0.9387, 0.8998], ["O", 0.9599, 0.458, 0.8588], ["O", 0.7045, 0.0833, 0.8655], ["Si", 0.8218, 0.0231, 0.6878], ["O", 0.1576, 0.3244, 0.9654], ["O", 0.622, 0.1898, 0.7769], ["Sc", 0.9428, 0.6235, 0.7306], ["O", 0.1057, 0.5839, 0.9079], ["O", 0.126, 0.9209, 0.6978], ["O", 0.9458, 0.8548, 0.657], ["O", 0.1513, 0.8401, 0.9682], ["O", 0.4237, 0.333, 0.6999], ["O", 0.6261, 0.1536, 0.9202], ["Si", 0.149, 0.2721, 0.8759], ["O", 0.1356, 0.3644, 0.76], ["Si", 0.0667, 0.994, 0.6766], ["Si", 0.0005, 0.8155, 0.9549], ["O", 0.8309, 0.1339, 0.7706], ["O", 0.3379, 0.7881, 0.6581], ["O", 0.1805, 0.1312, 0.6573], ["O", 0.7975, 0.1638, 0.965], ["O", 0.1873, 0.2215, 0.904], ["O", 0.9407, 0.429, 0.7095], ["O", 0.9848, 0.6246, 0.6573], ["O", 0.3264, 0.1712, 0.9652], ["Si", 0.8734, 0.6828, 0.6633], ["O", 0.6866, 0.6737, 0.8834], ["O", 0.0107, 0.9765, 0.9631], ["O", 0.5513, 0.5422, 0.8368], ["O", 0.3503, 0.63, 0.7733], ["O", 0.5128, 0.0171, 0.9674], ["O", 0.4759, 0.2498, 0.6552], ["Si", 0.408, 0.47, 0.689], ["O", 0.9806, 0.489, 0.6095], ["O", 0.8475, 0.6955, 0.9685], ["O", 0.5884, 0.6634, 0.7883], ["O", 0.2934, 0.9817, 0.649], ["O", 0.8264, 0.142, 0.6087], ["O", 0.6701, 0.0401, 0.817], ["Sc", 0.0066, 0.9744, 0.8311], ["Si", 0.5361, 0.5058, 0.804], ["Si", 0.3295, 0.872, 0.6311], ["O", 0.09, 0.5614, 0.7783], ["Si", 0.812, 0.3068, 0.6904], ["O", 0.8205, 0.4588, 0.7566], ["Si", 0.2379, 0.3185, 0.8191], ["Si", 0.2704, 0.4954, 0.6325], ["O", 0.2767, 0.4686, 0.7049], ["Si", 0.6723, 0.5136, 0.6204], ["Sc", 0.7553, 0.29, 0.8933]]}, "definitions": "The barrier for holes is the channel's valence edge less the insulator's, and that for electrons is the insulator's conduction edge less the channel's. By our own rule, the glass's valence edge passes over one filled level for every 20 anions, which in oxides usually puts it 0.2 to 0.7 eV under the highest, and with nitrogen can put it further. Its conduction edge passes over up to as many empty levels that are spread over fewer than ten atoms.", "run_times": ["r²SCAN and HSE06 on the channel's crystal (8 atoms): 8 s on 16 vCPUs (Intel Xeon).", "melt, quench and vibrations of the glass with PET-MAD, 6 runs (116 atoms): 1,742 to 3,213 s each on 4 vCPUs (AMD EPYC, Intel Xeon).", "r²SCAN relaxation of the glass in the DFT code, 6 runs (116 atoms): 104 to 599 s each on 16 vCPUs (AMD EPYC, Intel Xeon).", "levels of the glass in the DFT code, once with HSE06 and twice with dielectric-dependent PBE0, 6 runs (116 atoms): 260 to 508 s each on 16 vCPUs (AMD EPYC, Intel Xeon).", "melt and quench of the insulator on the channel with PET-MAD, 10 runs (296 atoms): 792 to 1,860 s each on 16 vCPUs (AMD EPYC, Intel Xeon).", "r²SCAN relaxation of the stack in the DFT code, 10 runs (392 atoms): 234 to 524 s each on 16 vCPUs (AMD EPYC, Intel Xeon)."]}